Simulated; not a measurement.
{"formula": "Li4RuPdGa2", "space_group": "P-4m2", "property": "electric field gradients and quadrupole couplings", "method": {"name": "r²SCAN", "program": "dft", "known_error": "In our tests on 74 crystals, 83 quadrupole couplings of various elements lay typically 10% from the measured ones, and within 25% four times in five, though small ones can be far off."}, "notes": ["The gradients are for atoms at rest. Vzz is the tensor's principal value of largest size. A coupling is the size of eQVzz/h, for the isotope's tabulated quadrupole moment Q (Stone, IAEA, INDC(NDS)-0833, 2021). A site's number counts its element's sites in the structure's order."], "caution": "Some of these results are doubtful; see the notes after them.", "values": {"sites": {"Li1": {"Vzz_1e21_V_per_m2": 0.1, "asymmetry": 0.0, "isotope": "7Li", "quadrupole_coupling_size_MHz": 0.101, "highest_NQR_line_MHz": 0.051}, "Li2": {"Vzz_1e21_V_per_m2": -0.09, "asymmetry": 0.0, "isotope": "7Li", "quadrupole_coupling_size_MHz": 0.085, "highest_NQR_line_MHz": 0.042}, "Li3": {"Vzz_1e21_V_per_m2": 0.0}, "Ru": {"Vzz_1e21_V_per_m2": null}, "Pd": {"Vzz_1e21_V_per_m2": null}, "Ga": {"Vzz_1e21_V_per_m2": -4.81, "asymmetry": 0.87, "Vzz_axis": "at right angles to c", "isotope": "69Ga", "quadrupole_coupling_size_MHz": 19.9, "highest_NQR_line_MHz": 11.1}}}, "structure": {"cell": {"a": 4.225, "c": 6.045}, "sites": [["Li", "1a", 0, 0, 0], ["Li", "1c", 0.5, 0.5, 0.5], ["Li", "2g", 0, 0.5, 0.2562], ["Ru", "1b", 0.5, 0.5, 0], ["Pd", "1d", 0, 0, 0.5], ["Ga", "2g", 0, 0.5, 0.7692]], "relaxed_in": "r²SCAN", "starting_structure": "a calculated one from the Open Quantum Materials Database"}, "ground_state": {"method": "r²SCAN", "program": "dft", "energy_above_hull_meV_per_atom": 6, "magnetic_order": "none"}, "notes_on_the_results": {"notes": ["In 10²¹ V/m², Vzz comes out as +0.12 (asymmetry 0.00) at Ru and −0.01 (asymmetry 0.00) at Pd. That isn't given as a value, since it changes much with the k-points.", "By Löwdin's projections, Ga's p orbital along the axis of Vzz holds 0.89 electrons, and the two across it 0.86 each on average. These counts move charge from anions to cations, so they compare only between sites with like neighbours, and to about 0.03 electron. In our tests an imbalance of under 0.2 electron followed the gradient poorly.", "At Li3, Vzz is under 0.005 in size, and is counted as zero.", "At Li1 and Li2, a coarser mesh of k-points may change the gradient by up to a quarter, or by 0.04 × 10²¹ V/m² where it is small.", "Where the asymmetry is near 1, Vzz's sign and axis say little."]}, "run_times": {"this_property": ["r²SCAN single point with electric field gradients (8 atoms, 3,528 k-points): 25 s on 16 vCPUs (Intel Xeon).", "r²SCAN single point with electric field gradients (8 atoms, 1,694 k-points): 39 s on 4 vCPUs (Intel Xeon).", "r²SCAN single point (8 atoms, 810 k-points): 37 s on 4 vCPUs (Intel Xeon).", "Together these used 12 vCPU-minutes."]}}